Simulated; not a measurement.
{"formula": "Ca2Ti3O8", "space_group": "C2/m", "property": "point defect", "of": {"defect": "Co on Ti's site", "site": ["Ti", "2a", 0, 0, 0]}, "method": {"name": "HSE06 supercell at one k-point, with the atoms held where r²SCAN left them after a search in PBEsol, and corrected for its size", "program": "VASP 6.6.1, with our DFT code for the band gap and the permittivities, and pydefect 0.10.1 for the correction", "known_error": "Twelve levels of V to Ni in five semiconductors, none an oxide or halide, lay 0.2 eV too near the valence band on average and up to 0.75."}, "notes": ["Where Co has a partly filled d or f shell, its levels are less sure, since its structures and spins come from semilocal functionals, and a hybrid too can misplace such a shell.", "Only the nearest neighbours are listed, so longer bonds may be left out.", "In such a compound of Ti, HSE06's gap may be too wide as well as too narrow, and the levels' depths err with it.", "The remaining notes are on the crystal's structure and ground state.", "In a wide-gap oxide of Ti, V, Nb, Ta, Mo or W, the gap in r²SCAN is typically 0 to 15% below the measured edge of absorption, by our tests."], "caution": "Some of these results are doubtful; see the notes after them.", "structure": {"cell": {"a": 11.134, "b": 6.07, "c": 5.05, "beta": 110.51}, "sites": [["Ca", "4i", 0.2747, 0, 0.8382], ["Ti", "2a", 0, 0, 0], ["Ti", "4h", 0, 0.2662, 0.5], ["O", "4i", 0.0994, 0, 0.4054], ["O", "4i", 0.3965, 0, 0.548], ["O", "8j", 0.1037, 0.2201, 0.8933]], "relaxed_in": "r²SCAN", "starting_structure": "a calculated one from the Materials Project"}, "values": {"host_band_gap_eV": 4.42, "stable_charges": [1, 0, -1, -2], "further_charges_may_be_stable": true, "transition_levels": [{"charges": "+1/0", "above_valence_band_eV": 0.6, "below_conduction_band_eV": 3.81}, {"charges": "0/-1", "above_valence_band_eV": 1.74, "below_conduction_band_eV": 2.67}, {"charges": "-1/-2", "above_valence_band_eV": 2.89, "below_conduction_band_eV": 1.53}]}, "ground_state": {"method": "r²SCAN", "program": "our DFT code", "energy_above_hull_meV_per_atom": 9, "magnetic_order": "none"}, "notes_on_the_results": {"notes": ["Charges from +3 to −3 were calculated, in a supercell of 78 atoms whose images lie 10.1 Å apart. There, at one mean-value k-point, away from Γ, VASP relaxed 33 defect structures with PBEsol, and then, with r²SCAN, the best at each charge that the defect held. A relaxation stops, often at its first step in the second functional, once it is predicted to gain under 4 meV more in the first or 8 meV in the second, and that gain is counted. One that runs out of steps may have up to 50 meV left. The size correction (after Kumagai and Oba) uses a static permittivity of 11 to 65 by axis. Of two sites it is on the one that is lowest at a charge of −1, by 0.04 eV in PBEsol. Its other charges were started only there, and on another site its levels may differ.", "VASP then ran HSE06 on seven of the defect's structures and on the perfect cell, with the atoms held. Those are the states that were stable in r²SCAN or might become so, with any other spin that lay lowest in PBEsol but that neither of the two could hold, and the hybrid hasn't tested any other charge. The valence-band top is the perfect cell's highest level, moved by r²SCAN's step from its k-point to the true top, and the gap of 4.4 eV is HSE06's by our DFT code.", "The study in r²SCAN has these doubts. At a charge of +2, but for the move of the valence-band top to HSE06's, holes are bound hardly more deeply than in the perfect crystal, if at all, and may lie on the host. So that charge isn't counted. Whether a charge more positive than +1 is stable isn't known, since that turns on an energy that this method can't give. The hybrid ran only on its structures, so a level beside a charge of +2 isn't settled here either.", "As the Fermi level rises through the gap, the defect's charge goes from +1 to 0, then −1, then −2. (+1/0) lies 0.60 eV above the valence-band top and 3.81 eV below the conduction-band bottom. (0/−1) lies 1.74 eV above the valence-band top and 2.67 eV below the conduction-band bottom. (−1/−2) lies 2.89 eV above the valence-band top and 1.53 eV below the conduction-band bottom.", "Counting from the valence-band top, the study from r²SCAN's energies, in the same gap, has (+2/+1) at 0.46 eV; (+1/0) at 1.10 eV; (0/−1) at 2.12 eV; (−1/−2) at 3.42 eV. Not all of that study's levels are settled.", "At a charge of −1, it has 6 O at 1.93 Å, where Ti had 6 O at 1.96 Å. At a charge of −2, with three unpaired electrons and 91% of the atoms' spin on one Co, it has 6 O at 2.04 to 2.09 Å, where Ti had 6 O at 1.96 Å. At a charge of 0, with one unpaired electron and 89% of the atoms' spin on one Co, it has 6 O at 1.87 to 1.93 Å, where Ti had 6 O at 1.96 Å. At a charge of +1, with two unpaired electrons and 92% of the atoms' spin on one Co, it has 6 O at 1.85 to 1.88 Å, where Ti had 6 O at 1.96 Å.", "In HSE06 some of the charge is in a band at a charge of +3, so that state is left out.", "At a charge of +3 the run of a structure that isn't among the stable ones in r²SCAN didn't finish soundly, and is left out.", "At a charge of +2, HSE06 leaves a force of 1.9 eV/Å, net of any in the perfect cell, on an atom of a localised state that misses being stable by 0.20 eV, so that state might gain up to some tenths of an eV by relaxing."]}, "run_times": {"this_property": ["Our DFT code, r²SCAN single point (13 atoms, 60 k-points): 7 s on 4 vCPUs (Intel Xeon 6975P-C).", "Our DFT code, HSE06 single point with band energies (13 atoms, 32 k-points, bands at 7 k-points): 51 s on 16 vCPUs (AMD EPYC).", "Our DFT code, r²SCAN single point with band energies (13 atoms, 135 k-points, bands at 4 k-points): 11 s on 4 vCPUs (AMD EPYC).", "Our DFT code, r²SCAN DFPT Γ-point phonons, permittivity and Born charges with their ground state (13 atoms, 60 k-points, further k-points of its own for the field's response): 38 s on 4 vCPUs (AMD EPYC 9R45).", "pydefect, finite-size charge corrections, 44 runs: 2 to 4 s each on 4 vCPUs (AMD EPYC), summing to 1.9 min.", "Its runs, timed or not, include those on the perfect crystal, and the semilocal search for the defect's structures."]}}